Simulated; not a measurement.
{"formula": "MgHfPt6", "space_group": "P4/mmm", "property": "electric field gradients and quadrupole couplings", "method": {"name": "r²SCAN", "program": "dft", "known_error": "These runs use's own PAW data, which differ from the ground state's."}, "notes": ["The gradients are for atoms at rest. Vzz is the tensor's principal value of largest size. A coupling is the size of eQVzz/h, for the isotope's tabulated quadrupole moment Q (Stone, IAEA, INDC(NDS)-0833, 2021). A site's number counts its element's sites in the structure's order.", "Spin–orbit coupling is left out, which can move the gradients at and beside Hf and Pt. In our tests it moved some heavy elements' by next to nothing, and Bi's in Bi₂Se₃ by over half."], "caution": "Some of these results are doubtful; see the notes after them.", "structure": {"cell": {"a": 3.979, "c": 7.882}, "sites": [["Mg", "1a", 0, 0, 0], ["Hf", "1b", 0, 0, 0.5], ["Pt", "1c", 0.5, 0.5, 0], ["Pt", "1d", 0.5, 0.5, 0.5], ["Pt", "4i", 0, 0.5, 0.2484]], "relaxed_in": "r²SCAN", "starting_structure": "a calculated one from the Alexandria database"}, "values": {"sites": {"Mg": {"Vzz_1e21_V_per_m2": 0.17, "asymmetry": 0.0, "isotope": "25Mg", "quadrupole_coupling_size_MHz": 0.817, "highest_NQR_line_MHz": 0.245}, "Hf": {"Vzz_1e21_V_per_m2": -2.13, "asymmetry": 0.0, "isotope": "177Hf", "quadrupole_coupling_size_MHz": 174, "highest_NQR_line_MHz": 37.3}, "Pt1": {"Vzz_1e21_V_per_m2": -1.15, "asymmetry": 0.0, "Vzz_axis": "along c"}, "Pt2": {"Vzz_1e21_V_per_m2": -10.2, "asymmetry": 0.0, "Vzz_axis": "along c"}, "Pt3": {"Vzz_1e21_V_per_m2": -6.62, "asymmetry": 0.13, "Vzz_axis": "at right angles to c"}}}, "ground_state": {"method": "r²SCAN", "program": "dft", "energy_above_hull_meV_per_atom": 0, "magnetic_order": "none"}, "notes_on_the_results": {"notes": ["At Pt1, a coarser mesh of k-points changes the gradient by 11%.", "By Löwdin's projections in the DFT code, Pt1's d orbitals hold 9.09 electrons, and dxy + dx²−y² − (dxz + dyz)/2 − dz² is +0.15, with z along the axis of Vzz; Pt2's d orbitals hold 8.95 electrons, and dxy + dx²−y² − (dxz + dyz)/2 − dz² is +0.01, with z along the axis of Vzz; Pt3's d orbitals hold 9.02 electrons, and dxy + dx²−y² − (dxz + dyz)/2 − dz² is +0.08, with z along the axis of Vzz. These counts move charge from anions to cations, so they compare only between sites with like neighbours, and to about 0.03 electron. A positive imbalance makes Vzz more positive, but uneven p orbitals, which aren't counted, often outweigh it.", "The gradient at Pt1, Pt2 and Pt3 is what is left of large parts that cancel.", "At Mg and Hf, a coarser mesh of k-points may change the gradient by up to a quarter, or by 0.04 × 10²¹ V/m² where it is small.", "We haven't compared a gradient at Pt1, Pt2 and Pt3 with measurement, so the known error doesn't cover it."]}, "run_times": {"this_property": ["r²SCAN single point with electric field gradients (8 atoms, 3,150 k-points): 80 s on 4 vCPUs (Intel Xeon).", "r²SCAN single point with electric field gradients on a coarser k-mesh as a check (8 atoms, 1,536 k-points): 32 s on 4 vCPUs (Intel Xeon).", "r²SCAN single point (8 atoms, 810 k-points): 26 s on 4 vCPUs (AMD EPYC).", "Together these used 9.2 vCPU-minutes."]}}